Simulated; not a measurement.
{"formula": "Sr2YMn2O7", "space_group": "P2_1/m", "property": "magnetic moments under pressure", "method": {"name": "r²SCAN+U (U = 1.7 eV on Mn), from cells of slightly less and more volume with the shape and atoms relaxed, at 0 K", "program": "dft", "known_error": "In our tests of r²SCAN on three strongly magnetic metals, the net moment's fall with pressure was within 12% of the measured one in two of them, but three times too small in YFe₂, and in 29 crystals whose d ln m/d ln V was 1 or more, another meta-GGA found no magnetic order in half, and typically differed by a factor of two in the rest."}, "notes": ["The remaining notes are on the crystal's structure and ground state.", "r²SCAN+U can choose the wrong magnetic order, or give one to a crystal that really has none."], "caution": "Some of these results are doubtful; see the notes after them.", "structure": {"cell": {"a": 5.517, "b": 5.441, "c": 10.075, "beta": 105.47}, "sites": [["Sr", "2e", 0.0741, 0.25, 0.1306], ["Sr", "2e", 0.2519, 0.25, 0.4993], ["Y", "2e", 0.455, 0.25, 0.8591], ["Mn", "2e", 0.6527, 0.25, 0.3011], ["Mn", "2e", 0.8504, 0.25, 0.6968], ["O", "2e", 0.5178, 0.25, 0.0899], ["O", "2e", 0.7898, 0.25, 0.4986], ["O", "2e", 0.8843, 0.25, 0.8908], ["O", "4f", 0.1228, 0.0103, 0.7204], ["O", "4f", 0.4128, 0.5036, 0.3111]], "relaxed_in": "r²SCAN+U (U = 1.7 eV on Mn)", "starting_structure": "a calculated one from the Materials Project"}, "values": {"log_moment_slope_with_log_volume": 0.45, "hydrostatic_bulk_modulus_GPa": 155}, "ground_state": {"method": "r²SCAN+U", "program": "dft", "energy_above_hull_meV_per_atom": 15, "magnetic_order": "ferromagnetic", "kind_of_order_is_decided_in_this_method": false}, "notes_on_the_results": {"notes": ["With 2% less and more volume (steps of 0.02 in ln V), and the shape and atoms relaxed, in the same magnetic order, the pressure changes by +3.25 and −2.96 GPa, which is a bulk modulus of 155 GPa. Each 1% of volume changes a by 0.39%, b by 0.38% and c by 0.24%, and the angles too.", "The integral of the spin density's size, which is 0.66 μB per atom, changes by −0.87% when squeezed and by +0.92% when stretched, so d ln m/d ln V is 0.45. The net moment doesn't change.", "Its elastic constants didn't settle whether the structure is mechanically stable, and these results are for it with its symmetry kept.", "The remaining notes are on the crystal's structure and ground state.", "The magnetic order is undecided, since the lowest states are too close to rank with confidence.", "The crystal comes out as a metal with its U, which suits insulators: a U favours moments, and an order of charges or orbitals that would open a gap can be missed."]}, "run_times": {"this_property": ["r²SCAN+U relaxation in a fixed cell, 7 runs (24 atoms, 324 k-points, spin-polarised): from 75 s (4 steps) to 4.1 min (5 steps) on 16 vCPUs, summing to 17 min."]}}